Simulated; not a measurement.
{"formula": "Ti3AlC4", "space_group": "Pm-3m", "property": "lattice thermal conductivity", "of": {"temperature_K": 600}, "method": {"name": "the phonons' Boltzmann equation with three-phonon, four-phonon and isotope scattering but none by electrons, and wave-like tunnelling between branches, on forces from r²SCAN", "program": "The DFT code, phono3py 4.13 and FourPhonon 1.3, with our own scripts for the force constants", "known_error": "In our test on six metals, against the lattice's part in published calculations that have the electrons' scattering, three came within 15% and three were about 2 to 4 times too high, and four carbides and nitrides that we checked for their high values were 4 to 9 times too high."}, "notes": ["The conductivity is the ordered model's. Scattering by disorder is left out, so the disordered alloy's may be several times lower, above all where it mixes unlike masses.", "The conductivity is a mean over directions, for the perfect lattice as it is at 0 K, whether or not that survives to this temperature.", "The force constants were fitted to the forces in 62 randomly displaced supercells, without the long-range forces of Born charges, which need a gap.", "In r²SCAN the crystal has no gap, or one of under 0.1 eV. Heat that electrons carry, which is most of a good metal's, is left out, and so is their scattering of phonons. In our test, InAs, InSb and black phosphorus, whose calculated gaps are under 0.1 eV, came within 13% of their measured conductivities. Cu, TiC and θ-TaN came within 15% of the lattice's part in published calculations that have that scattering, but W was 4 times as high. Al was about 2 to 3.5 times as high as published even without it. TiN, HfN, TaC and NbC, which were checked for their high values, were 4 to 9 times as high as published lattice parts.", "The strongest bonds set the cubic forces' share, which says little of a loosely held atom.", "The carriers' medians are weighted by the heat that each mode carries, and that of the free path needn't be the product of the other two. These medians follow whichever modes still carry the heat, so more scattering can raise them.", "Branches are counted from the lowest at each wavevector.", "The phonons' mesh has 1,331 wavevectors, and a listed mode's share of the heat is that of all its equivalent wavevectors together. The modes nearest Γ also stand for the longer waves that the mesh misses, so their shares, and those of the lowest frequencies, depend on the mesh.", "Tunnelling between branches is in the conductivity, and is left out of the shares of the heat and of the medians. Tunnelling isn't calculated again for any figure in grains, with one isotope or without four-phonon scattering.", "The grains' walls are taken to scatter every phonon.", "The heat capacity and the diffusivity too are the vibrations' alone.", "The supercells' electrons are smeared by 0.2 eV, which weakens any anomaly that comes from the Fermi surface.", "Wavevectors q are in the reciprocal axes of the conventional cell."], "structure": {"cell": {"a": 4.314}, "sites": [["Ti", "3c", 0, 0.5, 0.5], ["Al", "1a", 0, 0, 0], ["C", "1b", 0.5, 0.5, 0.5], ["C", "3d", 0.5, 0, 0]], "relaxed_in": "r²SCAN", "starting_structure": "an ordered model of a disordered alloy, made by putting other elements into a structure from the Materials Project or the Crystallography Open Database and relaxing it with the learned potential PET-OMat"}, "values": {"conductivity_W_per_m_K": 12, "isotopically_pure_conductivity_W_per_m_K": 12, "conductivity_in_100_nm_grains_W_per_m_K": 9.2, "lattice_thermal_diffusivity_mm2_per_s": 3.2, "isochoric_heat_capacity_MJ_per_m3_K": 3.75, "heat_carriers": {"median_free_path_nm": 20, "median_speed_km_per_s": 5.1, "median_lifetime_ps": 4.0, "percent_of_heat_capacity_that_carries_half_the_heat": 1.4}, "frequency_below_which_heat_is_carried_cm-1": {"50%": 161, "90%": 415}, "percent_of_heat_by_frequency_cm-1": {"0 to 100": 27, "100 to 200": 42, "200 to 300": 14, "300 to 400": 6, "400 to 500": 2, "500 to 600": 5, "over 600": 4}, "percent_of_heat_by_branch": {"1": 25, "2": 27, "3": 25, "4": 2, "5": 1, "6": 1, "7 to 24": 18}, "modes_that_carry_the_most_heat": [{"branch": 1, "at": "q = (1/11, 1/11, 0)", "equivalent_wavevectors": 12, "frequency_cm-1": 57, "speed_km_per_s": 5.7, "lifetime_ps": 20, "percent_of_heat": 4.0}, {"branch": 3, "at": "q = (2/11, 1/11, 1/11)", "equivalent_wavevectors": 24, "frequency_cm-1": 162, "speed_km_per_s": 8.1, "lifetime_ps": 6.0, "percent_of_heat": 3.8}, {"branch": 3, "at": "q = (1/11, 1/11, 0)", "equivalent_wavevectors": 12, "frequency_cm-1": 98, "speed_km_per_s": 9.3, "lifetime_ps": 6.8, "percent_of_heat": 3.7}, {"branch": 1, "at": "q = (1/11, 0, 0)", "equivalent_wavevectors": 6, "frequency_cm-1": 40, "speed_km_per_s": 5.7, "lifetime_ps": 29, "percent_of_heat": 3.4}, {"branch": 2, "at": "q = (1/11, 0, 0)", "equivalent_wavevectors": 6, "frequency_cm-1": 40, "speed_km_per_s": 5.7, "lifetime_ps": 29, "percent_of_heat": 3.4}, {"branch": 3, "at": "q = (1/11, 0, 0)", "equivalent_wavevectors": 6, "frequency_cm-1": 71, "speed_km_per_s": 9.8, "lifetime_ps": 8.8, "percent_of_heat": 3.1}, {"branch": 3, "at": "q = (1/11, 1/11, 1/11)", "equivalent_wavevectors": 8, "frequency_cm-1": 118, "speed_km_per_s": 9.1, "lifetime_ps": 9.8, "percent_of_heat": 3.0}, {"branch": 1, "at": "q = (2/11, 1/11, 0)", "equivalent_wavevectors": 24, "frequency_cm-1": 89, "speed_km_per_s": 5.5, "lifetime_ps": 8.0, "percent_of_heat": 2.4}], "heat_capacity_weighted_anharmonic_linewidth_percent_of_frequency": 1.9, "cubic_forces_at_classical_thermal_displacements_percent_of_harmonic": 16, "four_phonon_percent_of_heat_carrying_phonons_scattering": 10, "tunnelling_percent_of_conductivity": 4}, "ground_state": {"method": "r²SCAN", "program": "dft", "energy_above_hull_meV_per_atom": 233, "magnetic_order": "none"}, "notes_on_the_results": {"notes": ["The conductivity would be 13% higher without four-phonon scattering, and 1% higher in the relaxation-time approximation.", "Our own correction for the longest sound waves, which phono3py's mesh samples poorly, gives 9% of the conductivity.", "A separate calculation of its harmonic spectrum, by frozen waves, found no imaginary mode at its own wavevectors."]}, "run_times": {"this_property": ["Drawing of randomly displaced supercells: 1 s on 4 vCPUs (AMD EPYC).", "r²SCAN single point, 66 runs: from 6 s (24 atoms, 72 k-points) to 42 s (40 atoms, 128 k-points) on 16 vCPUs (AMD EPYC), summing to 18 min.", "phono3py and FourPhonon, phonon Boltzmann transport with three-phonon scattering and randomly sampled four-phonon processes, after a fit of force constants to given forces (8 atoms, 1,331 three-phonon q-points): 60 s on 16 vCPUs (Intel Xeon).", "Together these used 5.1 vCPU-hours."]}}